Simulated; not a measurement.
{"formula": "Ba3Mn2ScO9", "space_group": "P6_3/mmc", "property": "plasma frequency and Fermi velocity", "method": {"name": "r²SCAN+U (U = 1.7 eV on Mn)", "program": "The DFT code and BoltzTraP2 26.3.1", "known_error": "In our tests on 28 metals, its plasma frequencies missed the measured ones by 13% in the median and were mostly too high, most of all in the magnets Fe and FeSn, at 1.7 and 2.6 times the measured."}, "notes": ["BoltzTraP2 interpolated the bands from 120 irreducible k-points. The sums over the Fermi surface are at 300 K, without spin–orbit coupling. The plasma frequency is Drude's, unscreened. All electrons are taken to have one mean free path λ, which isn't calculated. Correlations that make electrons heavier are left out.", "These figures depend on the U, and this method can leave a real Mott insulator metallic.", "These are the figures of the magnetic order that is given, and can change much with that order.", "The remaining notes are on the crystal's structure and ground state.", "r²SCAN+U can choose the wrong magnetic order, or give one to a crystal that really has none."], "caution": "The crystal's structure or ground state is in some doubt; see the notes after the results.", "structure": {"cell": {"a": 5.737, "c": 13.977}, "sites": [["Ba", "2b", 0, 0, 0.25], ["Ba", "4f", "1/3", "2/3", 0.0921], ["Mn", "4f", "1/3", "2/3", 0.6575], ["Sc", "2a", 0, 0, 0], ["O", "6h", 0.5218, 0.0436, 0.25], ["O", "12k", 0.1738, 0.3476, 0.5853]], "relaxed_in": "r²SCAN+U (U = 1.7 eV on Mn)", "starting_structure": "a guess, made by putting other elements into another crystal's structure, and relaxing or resizing it with learned potentials"}, "values": {"plasma_frequency_eV": 0.87, "rms_fermi_velocity_1e5_m_per_s": 1.04, "resistivity_times_mean_free_path_1e-16_ohm_m2": 72.8, "lowest_plasma_frequency_eV": 0.86, "highest_plasma_frequency_eV": 0.88, "resistivity_times_mean_free_path_along_best_axis_1e-16_ohm_m2": 72.6, "resistivity_times_mean_free_path_along_worst_axis_1e-16_ohm_m2": 73.1, "spin_polarisation_of_current_percent": -98}, "ground_state": {"method": "r²SCAN+U", "program": "dft", "energy_above_hull_meV_per_atom": 4, "magnetic_order": "ferromagnetic"}, "notes_on_the_results": {"notes": ["The plasma frequency is 0.86 eV in the ab plane and 0.88 along c, with a root mean square of 0.87.", "The resistivity times λ is 72.6 × 10⁻¹⁶ Ω m² in the ab plane and 73.1 along c, with a harmonic mean of 72.8.", "The mean plasma frequency is 0.09 eV for the majority spin and 0.86 eV for the minority spin, which add in squares. In these sums the two spins have 0.02 and 0.34 states per eV and atom, with root-mean-square velocities of 0.47 and 1.06 × 10⁵ m/s. With one relaxation time, the current's spin polarisation is 98%, in favour of the minority spin.", "The remaining notes are on the crystal's structure and ground state.", "The ground state's Fermi level lies about 0.4 eV below a gap of about 2.6 eV, with 2 holes between them for every 30 atoms.", "The crystal comes out as a metal with its U, which suits insulators: a U favours moments, and an order of charges or orbitals that would open a gap can be missed."]}, "run_times": {"this_property": ["r²SCAN+U single point with band energies, 5 runs (30 atoms, 400 k-points, spin-polarised): from 51 s (bands at 30 k-points) to 4.1 min (bands at 320 k-points) on 16 vCPUs, summing to 11 min.", "BoltzTraP2, band interpolation and Boltzmann transport, 3 runs (30 atoms, 31 bands): from 4 s (30 irreducible k-points) to 5 s (120 irreducible k-points) on 4 vCPUs (AMD EPYC), summing to 13 s.", "Together these used 2.9 vCPU-hours."]}}